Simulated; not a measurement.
{"material": "amorphous Ge₁₀Se₅₇S₃₃", "nominal_atomic_percent": {"Ge": 10.0, "S": 33.0, "Se": 57.0}, "how_its_cells_were_made": "A learned potential (a NEP) cooled 6 melts of about 100 atoms (starting temperature 1200 K) at 0.7 K/ps, under 0.3 GPa, and another, PET-MAD, annealed them. VASP, in r²SCAN+rVV10 without spin, then relaxed each glass's atoms and volume at 0 K. The melts were cooled under a load, which was chosen to bring six trial glasses near their measured densities. So fast a quench leaves more disorder than a real glass has, and the composition may really crystallise or unmix.", "cell": "Number 3 of 6. One cell's values scatter about the glass's.", "atoms_in_the_cell": {"Ge": 10, "S": 33, "Se": 57}, "structure": {"method": "A learned potential's quench, last relaxed in r²SCAN+rVV10 by our DFT code.", "cubic_cell_side_angstrom": 14.341, "positions_angstrom": {"Ge": [[4.71, 6.6, 11.61], [11.86, 8.14, 9.83], [11.23, 7.38, 13.25], [10.6, 3.28, 7.76], [8.42, 11.93, 12.69], [6.18, 7.03, 8.45], [12.06, 2.03, 3.06], [9.51, 6.71, 7.77], [12.87, 6.13, 7.08], [12.55, 13.02, 3.99]], "S": [[11.07, 7.18, 6.28], [8.57, 5.93, 14.17], [11.54, 5.19, 12.8], [3.71, 7.45, 3.84], [5.16, 2.53, 11.24], [11.29, 9.94, 8.59], [6.74, 10.78, 1.12], [8.99, 1.1, 9.56], [9.77, 0.05, 8.01], [0.4, 4.83, 4.43], [6.85, 3.11, 3.78], [12.71, 5.98, 1.78], [12.54, 9.9, 6.94], [12.67, 3.91, 7.15], [5.73, 14.25, 9.35], [3.0, 6.2, 10.16], [10.23, 6.62, 9.87], [6.38, 2.46, 7.41], [2.62, 11.0, 6.68], [9.91, 1.49, 6.51], [8.95, 8.26, 3.37], [10.24, 13.06, 12.09], [7.85, 8.14, 7.47], [6.9, 8.1, 3.38], [9.77, 4.38, 2.64], [7.89, 0.98, 12.64], [9.0, 7.69, 13.21], [12.17, 8.91, 11.9], [5.46, 0.69, 7.38], [12.12, 13.19, 6.17], [5.23, 5.71, 6.88], [10.88, 3.6, 4.19], [13.98, 1.68, 4.19]], "Se": [[12.89, 13.83, 14.1], [12.62, 10.79, 3.16], [4.69, 3.94, 8.0], [12.14, 7.95, 1.07], [8.13, 10.21, 11.06], [7.24, 12.79, 5.36], [9.88, 0.46, 13.45], [1.69, 3.01, 11.23], [1.86, 8.2, 2.76], [4.33, 5.19, 13.51], [2.8, 12.67, 8.05], [0.29, 14.03, 3.43], [6.35, 8.63, 1.26], [1.6, 14.34, 6.69], [13.8, 7.05, 9.09], [8.17, 11.55, 9.13], [8.87, 11.05, 0.51], [13.63, 11.81, 7.0], [0.52, 6.04, 13.2], [1.93, 1.98, 7.76], [10.72, 2.44, 9.99], [5.2, 12.19, 4.33], [8.24, 2.96, 1.97], [3.35, 1.34, 11.62], [9.4, 4.5, 12.7], [2.45, 4.33, 5.03], [10.91, 14.32, 2.88], [3.72, 5.34, 3.29], [8.7, 4.59, 7.24], [6.62, 13.52, 13.05], [3.7, 1.36, 0.43], [2.01, 10.55, 3.27], [3.21, 8.38, 14.2], [0.36, 2.04, 9.6], [0.25, 11.1, 1.86], [8.89, 11.91, 3.95], [13.95, 1.49, 0.35], [2.2, 13.85, 0.39], [4.9, 8.97, 8.9], [12.15, 2.9, 0.85], [0.75, 10.92, 11.12], [3.63, 1.91, 2.71], [0.49, 5.55, 1.14], [4.7, 8.82, 12.38], [0.03, 6.81, 5.36], [5.89, 3.49, 13.1], [13.43, 12.53, 10.5], [5.68, 1.29, 3.76], [2.74, 12.11, 11.35], [2.71, 8.13, 9.09], [3.17, 12.01, 13.69], [13.76, 14.31, 11.89], [9.52, 9.84, 4.83], [6.72, 5.94, 10.49], [1.07, 8.35, 13.23], [5.9, 12.14, 8.84], [4.56, 10.41, 5.72]]}}, "density": {"method": "The volume that VASP's r²SCAN+rVV10 gave after the learned potential's quench.", "known_error": "It was about 4% under the measured density in 32 chalcogenide glasses and films.", "g_per_cm3": 3.54}, "thermal_conductivity": {"method": "Calculated by the harmonic theory of Allen and Feldman, in r²SCAN+rVV10 without spin, by our plane-wave PAW DFT code. That relaxed the cell's atoms again at its volume, to 0.003 eV/Å, and found its force constants by perturbation theory, at 300 eV and Γ. They were interpolated to 4×4×4 wavevectors, with the long-ranged forces of the Born charges. A mode's diffusivity sums its couplings to the others by the heat flux, and we gave that sum's delta function a Gaussian's standard deviation of 0.43 meV, which is four spacings of the lower half of the modes. The modes have Bose–Einstein statistics, and the structure is frozen at every temperature. Anharmonicity, the long free paths of sound waves, any electrons' heat and a film's interfaces are left out.", "known_error": "It usually reads low, and it failed its check on changes. For about 35 chalcogenide glasses and films at room temperature, it gave a median of about 0.75 of the measured value, and 0.6 to 1.15 for eight in ten. Most bulk selenides read about 0.7, as did Ge₂Sb₂Te₅, the best-measured film, while one laboratory's films and two Te-rich glasses mostly read high. It followed the changes among bulk Ge–Ga–Se glasses, but among like tellurides it did worse than assuming none. Other temperatures are unchecked, and many such glasses soften or crystallise below 600 K.", "cautions": ["Some of these results are doubtful; see the notes after them."], "at_300_k_w_per_m_k": 0.132, "along_x_y_and_z_at_300_k_w_per_m_k": [0.131, 0.137, 0.128], "by_temperature_w_per_m_k": {"100 K": 0.122, "150 K": 0.128, "200 K": 0.13, "250 K": 0.131, "300 K": 0.132, "400 K": 0.133, "500 K": 0.133, "600 K": 0.133}, "notes_on_the_results": {"cautions": ["In this cell, some interpolated modes away from Γ are imaginary, and are left out."]}}, "dielectric_response": {"method": "Perturbation theory in r²SCAN+rVV10 by our DFT code, on one shifted k-point, with the ions' part from the harmonic modes at Γ. One soft mode can dominate that part in a cell.", "known_error": "These weren't checked against measurements, and defect levels in a quenched cell's gap can inflate them. In 99 chalcogenide cells the electronic constant was a median 6% above that of a method in VASP, and the static one 9%.", "electronic_dielectric_constant": 5.85, "static_dielectric_constant": 7.11, "mean_born_charges_e": {"Ge": 2.42, "S": -0.53, "Se": -0.12}}, "run_times": ["r²SCAN+rVV10 relaxation, perturbation theory with a field and Allen–Feldman sums in our DFT code (100 atoms): 864 s on 16 vCPUs (AMD EPYC)."]}